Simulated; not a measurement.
{"formula": "Na2UTeO7", "space_group": "Ama2", "property": "surface energy and band edges", "of": {"face": "(0 1 0)", "termination": "half a plane of Na2Te2, with O at 0.55 Å and 2 O at 1.26 Å beneath it as cut"}, "method": {"name": "r²SCAN on a slab, with HSE06 for the band edges that are marked so", "program": "dft", "known_error": "In our tests on ten faces, ionisation energies were on average 0.4 eV off in HSE06 and 0.8 in r²SCAN, and up to 1.1 and 1.7 too low (MgO), and seven faces' affinities 0.3 and 0.4 eV off on average, and up to 0.9 and 1.2; the surface energy is untested."}, "notes": ["The band edges are the crystal's own, and leave out the face's states in the gap.", "The cut leaves half of one plane on each side, and a face that ends in a whole plane can have very different values.", "The cut breaks 14.1 Na–O (2.44 to 2.85 Å) and 10.6 Te–O (1.90 to 1.96 Å) bonds per nm², for the two new faces together.", "The slab is bare and stoichiometric. A learned potential (PET-OMat) chose its cut and starting positions, from which r²SCAN relaxed it, with its middle held. A reconstruction may have been missed.", "The remaining notes are on the crystal's structure and ground state.", "Where empty 5f levels set the gap, that in r²SCAN can be far narrower than a hybrid functional's, and we haven't tested it against measurement.", "With spin–orbit coupling a gap in r²SCAN is usually too narrow, so it needn't be nearer the real one than the gap without."], "values": {"surface_energy_J_per_m2": 1.07, "ionisation_energy_eV": 5.42, "electron_affinity_eV": 3.21, "ionisation_energy_hse06_eV": 6.23, "electron_affinity_hse06_eV": 2.36, "gap_at_face_eV": 1.49, "filled_surface_states_above_valence_top_eV": 0.72, "tensile_surface_stress_averaged_over_directions_N_per_m": 0.1, "outer_atoms_move_out_from_slab_middle_A": {"Na": -0.79, "Te": -0.11}}, "structure": {"cell": {"a": 7.534, "b": 10.406, "c": 7.531}, "sites": [["Na", "4a", 0, 0, 0], ["Na", "4b", 0.25, 0.2305, 0.2621], ["U", "4b", 0.25, 0.2373, 0.75], ["Te", "4a", 0, 0, 0.5188], ["O", "4b", 0.25, 0.0532, 0.5262], ["O", "4b", 0.25, 0.1474, 0.964], ["O", "4b", 0.25, 0.3279, 0.5401], ["O", "8c", 0.0175, 0.371, 0.1955], ["O", "8c", 0.0457, 0.3786, 0.8363]], "relaxed_in": "r²SCAN", "starting_structure": "a calculated one from the Materials Project", "slab": {"atoms": 66, "thickness_A": 15.6, "surface_cell": {"a": 7.53, "b": 7.53, "gamma": 90.0}}}, "ground_state": {"method": "r²SCAN", "program": "dft", "energy_above_hull_meV_per_atom": 0, "magnetic_order": "none"}, "notes_on_the_results": {"notes": ["Relaxing forms new O–O bonds of 1.39 Å.", "The band edges in HSE06 rest on its gap for the crystal, of 3.87 eV. Spin–orbit coupling, which is left out, may narrow this gap, as it does those of UO₃'s forms by 0.4 to 1.0 eV (Wei et al., 2025). Without it, HSE06's gaps for four of those are 0.3 to 1.3 eV wider than the measured ones.", "The values leave out spin–orbit coupling, which takes the crystal's gap from 2.21 to 2.00 eV, and can move both band edges."]}, "run_times": {"this_property": ["The learned potential PET-OMat, first guess at the structure, which DFT may not use (22 atoms): 9 s on 4 vCPUs (AMD EPYC).", "The learned potential PET-OMat, screening and relaxations of candidate slabs, 6 runs: from 2.2 min (at most 128 atoms, 1 face) to 17 min (at most 128 atoms, 13 faces) on 16 vCPUs, summing to 48 min.", "r²SCAN relaxation in a fixed cell, 7 runs (cell with vacuum): from 40 s (44 atoms, 9 k-points, 7 steps) to 8.6 min (132 atoms, 15 k-points, 9 steps) on 16 vCPUs, summing to 19 min.", "r²SCAN single point, 26 runs: from 14 s (44 atoms, 24 k-points) to 12 min (132 atoms, 48 k-points, cell with vacuum) on 16 vCPUs, summing to 85 min.", "r²SCAN single point, 6 runs: from 20 s (22 atoms, 45 k-points) to 1.9 min (44 atoms, 24 k-points) on 4 vCPUs, summing to 5.7 min.", "r²SCAN single point with band energies, 3 runs (cell with vacuum): from 65 s (66 atoms, 9 k-points, bands at 20 k-points) to 10 min (132 atoms, 40 k-points, bands at 17 k-points) on 16 vCPUs (AMD EPYC), summing to 14 min.", "r²SCAN single point with band energies, 2 runs (22 atoms, bands at 1 k-point): 29 s (36 k-points) and 30 s (45 k-points) on 4 vCPUs (Intel Xeon).", "HSE06 single point with band energies (22 atoms, 45 k-points, bands at 4 k-points): 2.6 min on 16 vCPUs (AMD EPYC).", "HSE06 single point, 2 runs (88 atoms, cell with vacuum): 47 min (2 k-points) and 70 min (6 k-points) on 32 vCPUs (AMD EPYC).", "HSE06 single point (44 atoms, 4 k-points, cell with vacuum): 7.4 min on 16 vCPUs (Intel Xeon).", "Together these used 109 vCPU-hours.", "These runs were for 8 cuts of its faces together."]}}